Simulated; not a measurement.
{"formula": "LiRhS4", "space_group": "P2_1/c", "property": "lattice thermal conductivity", "of": {"temperature_K": 600}, "method": {"name": "the phonons' Boltzmann equation with three-phonon, four-phonon and isotope scattering but none by electrons, and wave-like tunnelling between branches, on forces from r²SCAN", "program": "The DFT code, phono3py 4.13 and FourPhonon 1.3, with our own scripts for the force constants", "known_error": "In our test of r²SCAN near 300 K on 7 crystals with such strongly damped phonons, it was typically a factor of 1.4 from the measured value, and mostly too low. None of those was a metal or a magnet, or held hydrogen."}, "notes": ["The crystal is taken as perfectly ordered, and any mixing of its elements on one kind of site, as in a solid solution, would usually lower the conductivity, and greatly if their masses differ widely.", "The conductivity is a mean over directions, for the perfect lattice as it is at 0 K, whether or not that survives to this temperature.", "The force constants were fitted to the forces in 118 randomly displaced supercells, without the long-range forces of Born charges, which need a gap.", "In r²SCAN the crystal has no gap, or one of under 0.1 eV. Heat that electrons carry, which is most of a good metal's, is left out, and so is their scattering of phonons. In our test, InAs, InSb and black phosphorus, whose calculated gaps are under 0.1 eV, came within 13% of their measured conductivities. Cu, TiC and θ-TaN came within 15% of the lattice's part in published calculations that have that scattering, but W was 4 times as high. Al was about 2 to 3.5 times as high as published even without it. TiN, HfN, TaC and NbC, which were checked for their high values, were 4 to 9 times as high as published lattice parts.", "The strongest bonds set the cubic forces' share, which says little of a loosely held atom.", "The carriers' medians are weighted by the heat that each mode carries, and that of the free path needn't be the product of the other two. These medians follow whichever modes still carry the heat, so more scattering can raise them.", "Branches are counted from the lowest at each wavevector.", "The phonons' mesh has 729 wavevectors, and a listed mode's share of the heat is that of all its equivalent wavevectors together. The modes nearest Γ also stand for the longer waves that the mesh misses, so their shares, and those of the lowest frequencies, depend on the mesh.", "Tunnelling between branches is in the conductivity, and is left out of the shares of the heat and of the medians.", "An element's sites are numbered in the order in which the structure lists them.", "The heat capacity and the diffusivity too are the vibrations' alone.", "The supercells' electrons are smeared by 0.2 eV, which weakens any anomaly that comes from the Fermi surface.", "Wavevectors q are in the reciprocal axes of the conventional cell."], "caution": "Some of these results are doubtful; see the notes after them.", "structure": {"cell": {"a": 5.87, "b": 5.723, "c": 5.751, "beta": 91.01}, "sites": [["Li", "2a", 0, 0, 0], ["Rh", "2d", 0.5, 0, 0.5], ["S", "4e", 0.1117, 0.0949, 0.3987], ["S", "4e", 0.4047, 0.6108, 0.3873]], "relaxed_in": "r²SCAN", "starting_structure": "a guess, made by putting other elements into another crystal's structure, and relaxing or resizing it with learned potentials"}, "values": {"conductivity_W_per_m_K": 6.9, "conductivity_by_axis_W_per_m_K": {"a": 6.3, "b": 7.0, "c": 7.3}, "isotopically_pure_conductivity_W_per_m_K": 6.9, "conductivity_in_100_nm_grains_W_per_m_K": 5.1, "conductivity_by_axis_within_one_100_nm_grain_W_per_m_K": {"a": 4.9, "b": 5.1, "c": 5.3}, "frequency_below_which_heat_is_carried_in_100_nm_grains_cm-1": {"50%": 100, "90%": 192}, "percent_of_heat_by_the_lowest_three_branches_in_100_nm_grains": 72, "lattice_thermal_diffusivity_mm2_per_s": 2.8, "isochoric_heat_capacity_MJ_per_m3_K": 2.47, "heat_carriers": {"median_free_path_nm": 26, "median_speed_km_per_s": 3.2, "median_lifetime_ps": 7.6, "percent_of_heat_capacity_that_carries_half_the_heat": 1.8}, "frequency_below_which_heat_is_carried_cm-1": {"50%": 88, "90%": 174}, "percent_of_heat_by_frequency_cm-1": {"0 to 25": 6, "25 to 50": 12, "50 to 75": 21, "75 to 100": 20, "100 to 125": 18, "125 to 150": 9, "150 to 175": 4, "175 to 200": 3, "200 to 225": 3, "over 225": 4}, "percent_of_heat_by_branch": {"1": 31, "2": 23, "3": 25, "4": 6, "5": 2, "6": 1, "7 to 36": 13}, "modes_that_carry_the_most_heat": [{"branch": 3, "at": "q = (0, 1/9, 1/9)", "equivalent_wavevectors": 4, "frequency_cm-1": 59, "speed_km_per_s": 6.2, "lifetime_ps": 19, "percent_of_heat": 2.1}, {"branch": 3, "at": "q = (1/9, 1/9, 1/9)", "equivalent_wavevectors": 4, "frequency_cm-1": 67, "speed_km_per_s": 5.7, "lifetime_ps": 17, "percent_of_heat": 1.4}, {"branch": 1, "at": "q = (0, 0, 1/9)", "equivalent_wavevectors": 2, "frequency_cm-1": 21, "speed_km_per_s": 3.2, "lifetime_ps": 78, "percent_of_heat": 1.3}, {"branch": 2, "at": "q = (1/9, 0, 0)", "equivalent_wavevectors": 2, "frequency_cm-1": 21, "speed_km_per_s": 3.3, "lifetime_ps": 71, "percent_of_heat": 1.2}, {"branch": 3, "at": "q = (1/9, 1/9, −1/9)", "equivalent_wavevectors": 4, "frequency_cm-1": 65, "speed_km_per_s": 5.6, "lifetime_ps": 15, "percent_of_heat": 1.2}, {"branch": 3, "at": "q = (1/9, 1/9, 0)", "equivalent_wavevectors": 4, "frequency_cm-1": 54, "speed_km_per_s": 5.7, "lifetime_ps": 13, "percent_of_heat": 1.2}, {"branch": 1, "at": "q = (1/9, 1/9, 0)", "equivalent_wavevectors": 4, "frequency_cm-1": 32, "speed_km_per_s": 3.5, "lifetime_ps": 32, "percent_of_heat": 1.1}, {"branch": 3, "at": "q = (1/9, 0, 1/9)", "equivalent_wavevectors": 2, "frequency_cm-1": 55, "speed_km_per_s": 5.9, "lifetime_ps": 23, "percent_of_heat": 1.1}], "heat_capacity_weighted_anharmonic_linewidth_percent_of_frequency": 4.8, "that_linewidth_without_four_phonon_scattering_percent": 0.9, "cubic_forces_at_classical_thermal_displacements_percent_of_harmonic": 21, "four_phonon_percent_of_heat_carrying_phonons_scattering": 9, "tunnelling_percent_of_conductivity": 3}, "ground_state": {"method": "r²SCAN", "program": "dft", "energy_above_hull_meV_per_atom": 0, "magnetic_order": "none"}, "notes_on_the_results": {"notes": ["The conductivity would be 11% higher without four-phonon scattering, and unchanged in the relaxation-time approximation.", "Our own correction for the longest sound waves, which phono3py's mesh samples poorly, gives 9% of the conductivity.", "The grains' walls are taken to scatter every phonon. The conductivity in grains includes 0.22 W/(m K) of tunnelling, which was calculated again with the walls' scattering added to the modes' widths. The values by axis within one grain include tunnelling.", "Tunnelling isn't calculated again for the mean values without four-phonon scattering and with one isotope of each element, but is held at 0.21 W/(m K).", "By the fitted force constants, the lowest optical mode at Γ is 124 cm⁻¹, moving the atoms mostly along a, with 58% of its kinetic energy on Rh and 42% on S (40% on S1); and the lowest mode of the waves that double the cell, at q = (1/2, 0, 0), is 73 cm⁻¹, moving the atoms mostly along b, with 60% of its kinetic energy on Rh and 40% on S (35% on S2). A mode can be low because its atoms are heavy, so these shares needn't show which atom is held most loosely.", "At 600 K its phonons are strongly damped. Heat then also shifts their frequencies, which is left out, and can change the value by a third or more.", "A separate calculation of its harmonic spectrum, by frozen waves, found no imaginary mode at its own wavevectors.", "The remaining notes are on the crystal's structure and ground state.", "The ground state's bands, in r²SCAN, touch or overlap only slightly, and that functional can close a real gap."]}, "run_times": {"this_property": ["Drawing of randomly displaced supercells: 2 s on 4 vCPUs (Intel Xeon).", "r²SCAN single point, 122 runs: from 6 s (36 atoms, 30 k-points) to 91 s (60 atoms, 72 k-points) on 16 vCPUs, summing to 50 min.", "phono3py and FourPhonon, phonon Boltzmann transport with three-phonon scattering and randomly sampled four-phonon processes, after a fit of force constants to given forces (12 atoms, 729 three-phonon q-points): 5.7 min on 16 vCPUs (Intel Xeon).", "Together these used 15 vCPU-hours."]}}